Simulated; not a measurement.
{"formula": "ZnS", "space_group": "P3m1", "property": "refractive index and optical absorption", "method": {"name": "r²SCAN by independent particles, moved to HSE06's gap, without excitons, local fields, phonons or spin–orbit coupling", "program": "dft", "known_error": "In our tests on 54 crystals with direct gaps over 1.2 eV, it missed the refractive index measured below the gap by 3% on average, while Abbe numbers were about a quarter too high, and absorption near the edge was often only half the measured."}, "notes": ["The onsets share the error of HSE06's gap. In our tests on 150 semiconductors to which it gave 1 to 4 eV, HSE06 missed the measured gap by 0.3 eV on average, and was up to about 1 eV too narrow in ionic ones.", "The remaining notes are on the crystal's structure and ground state.", "The gap in r²SCAN is typically 20 to 30% too narrow, by our tests."], "values": {"refractive_index_at_long_wavelengths": 2.28, "electronic_permittivity": 5.21, "refractive_index_at_589_nm": 2.37, "birefringence_at_long_wavelengths": 0.005, "birefringence_at_589_nm": 0.005, "abbe_number": 20, "onset_of_direct_absorption_at_1_per_μm_eV": 3.42, "onset_above_band_gap_eV": 0.03, "onset_of_direct_absorption_at_10_per_μm_eV": 4.61, "direct_absorption_at_589_nm_per_μm": 0, "efficiency_of_an_ideal_solar_cell_0.5_μm_thick_by_direct_absorption_percent": 1.6}, "measured": ["Measured on ZnS (phase not stated): electronic permittivity 5.", "Measured on ZnS (zincblende, F-43m): electronic permittivity 5.35.", "Measured on ZnS (F-43m): electronic permittivity 5.13.", "Measured on ZnS (cubic, F-43m): refractive index 2.3 (at 1060 nm, 298 K).", "Measured on ZnS (zincblende, F-43m): refractive index 2.25 (at 10600 nm).", "Measured on ZnS (phase not stated): refractive index 2.26 (at 3000 nm).", "Measured on ZnS (wurtzite, P63mc): size of the birefringence 0.004 (single crystal, at 1400 nm).", "Measured on ZnS (wurtzite, P63mc): size of the birefringence 0.02."], "structure": {"cell": {"a": 3.81, "c": 49.821}, "sites": [["Zn", "1a", 0, 0, 0], ["Zn", "1a", 0, 0, 0.1251], ["Zn", "1a", 0, 0, 0.3125], ["Zn", "1a", 0, 0, 0.4376], ["Zn", "1a", 0, 0, 0.6875], ["Zn", "1a", 0, 0, 0.8127], ["Zn", "1b", "1/3", "2/3", 0.0625], ["Zn", "1b", "1/3", "2/3", 0.25], ["Zn", "1b", "1/3", "2/3", 0.5], ["Zn", "1b", "1/3", "2/3", 0.6251], ["Zn", "1b", "1/3", "2/3", 0.8751], ["Zn", "1c", "2/3", "1/3", 0.1876], ["Zn", "1c", "2/3", "1/3", 0.375], ["Zn", "1c", "2/3", "1/3", 0.5625], ["Zn", "1c", "2/3", "1/3", 0.7501], ["Zn", "1c", "2/3", "1/3", 0.9375], ["S", "1a", 0, 0, 0.0468], ["S", "1a", 0, 0, 0.1719], ["S", "1a", 0, 0, 0.3593], ["S", "1a", 0, 0, 0.4844], ["S", "1a", 0, 0, 0.7344], ["S", "1a", 0, 0, 0.8595], ["S", "1b", "1/3", "2/3", 0.1095], ["S", "1b", "1/3", "2/3", 0.2968], ["S", "1b", "1/3", "2/3", 0.5468], ["S", "1b", "1/3", "2/3", 0.6719], ["S", "1b", "1/3", "2/3", 0.9219], ["S", "1c", "2/3", "1/3", 0.2344], ["S", "1c", "2/3", "1/3", 0.4219], ["S", "1c", "2/3", "1/3", 0.6095], ["S", "1c", "2/3", "1/3", 0.797], ["S", "1c", "2/3", "1/3", 0.9844]], "relaxed_in": "r²SCAN", "starting_structure": "a calculated one from the Materials Project"}, "ground_state": {"method": "r²SCAN", "program": "dft", "energy_above_hull_meV_per_atom": 0, "magnetic_order": "none"}, "notes_on_the_results": {"notes": ["Every transition is moved up by 0.67 eV, which makes the least direct gap 3.39 eV, as in HSE06. That is also its band gap.", "The transition across r²SCAN's least direct gap, at Γ, is allowed: its Kane energy 2|p|²/m is 11.07 eV, as a mean over polarisations. That is summed over the 3 transitions within about 0.03 eV of the lowest.", "The polarisations' onsets lie close together: their spread, from where one reaches 1 per μm to where all do, is 0.02 eV.", "Up to 10 eV, the mean ε₂, smoothed by 0.1 eV, has peaks of 15 at 7.1 eV and 8.9 at 8.8 eV."]}, "run_times": {"this_property": ["HSE06 single point with band energies (32 atoms, 36 k-points, bands at 1 k-point): 45 s on 32 vCPUs (Intel Xeon).", "r²SCAN single point with independent-particle optics (32 atoms, 64 k-points, 265 bands, k·p interpolation between the k-points): 47 s on 16 vCPUs (AMD EPYC).", "r²SCAN single point with independent-particle optics (32 atoms, 64 k-points, 1 k-point for the optics, 57 empty bands): 23 s on 16 vCPUs (AMD EPYC).", "Together these used 43 vCPU-minutes."]}}